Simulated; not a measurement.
{"formula": "Cu9ZnAl2", "space_group": "P4/mmm", "property": "optical response and colour of a metal", "method": {"name": "r²SCAN", "program": "dft", "known_error": "In our tests on 21 metals, its reflectance near 633 nm missed the measured one by 4 percentage points in the median, but by 19 to 28 in copper, TiN and AuAl₂, and in an earlier test by 38 in VN."}, "notes": ["The spectrum is that of independent particles, without local fields or spin–orbit coupling. The free electrons' damping isn't calculated, but taken as 0.1 eV. The transitions between bands are smeared by 0.1 eV, and their lifetimes, which would smooth peaks and dips, are left out.", "A reflectance is a flat surface's at normal incidence, and the colour is that of its mirror reflection in daylight. They and ε are means over polarisations. The film is free-standing and has that mean ε, and the sunlight is AM1.5G. The sphere is far smaller than the wavelength, and a value for a range is a mean over photon energy. The dip is the lowest clear local minimum from 390 to 750 nm, and its place is only rough.", "r²SCAN puts the filled d bands of Cu too high, so any transitions from them begin too low, in a true metal by some tenths of an eV.", "The lowest plasmon is taken as the first energy at which ε₁ rises through zero with an ε₂ under 2, or under 5 if that zero is sharp. The strongest peak of energy loss can lie far higher. Over 8 eV ε₁ often grazes zero, so the plasmon can be many eV wide, and another zero could have counted. Its energy hasn't been tested against measurement."], "values": {"unscreened_plasma_energy_of_free_electrons_eV": 8.39, "least_unscreened_plasma_energy_over_polarisations_eV": 8.19, "polarisation_of_plasmon_and_onset": "none, as they are those of the mean ε", "lowest_plasmon_eV": 13.05, "interband_onset_eV": null, "reflectance_percent": {"450 nm": 48, "550 nm": 56, "633 nm": 89, "650 nm": 91}, "permittivity_at_633_nm": {"ε1": -12, "ε2": 2.8}, "dip_in_reflectance": {"wavelength_nm": 510, "reflectance_percent": 41}, "interband_ε2": {"0.5 eV": 58, "0.75 eV": 17, "1 eV": 7.1, "1.25 eV": 4.0, "1.5 eV": 2.5, "2 eV": 2.0, "3 eV": 11, "5 eV": 6.4}, "plasmonic_quality_−ε1/ε2_at_633_nm": 4.4, "colour_CIELAB": {"L*": 82, "a*": 21, "b*": 14, "C*": 25}, "sunlight_absorbed_by_an_opaque_piece_percent": 20, "daylight_through_a_10_nm_film_percent": 55, "width_of_hyperbolic_range_eV": 0.0, "absorption_of_a_small_sphere_in_water_um2_per_um3": {"400 to 700 nm": 26, "700 to 1350 nm": 0.81}, "mean_interband_ε2_from_800_to_2500_nm": 13}, "structure": {"cell": {"a": 3.631, "c": 10.941}, "sites": [["Cu", "1a", 0, 0, 0], ["Cu", "2e", 0, 0.5, 0.5], ["Cu", "2g", 0, 0, 0.3325], ["Cu", "4i", 0, 0.5, 0.1662], ["Zn", "1c", 0.5, 0.5, 0], ["Al", "2h", 0.5, 0.5, 0.3324]], "relaxed_in": "r²SCAN", "starting_structure": "a calculated one from the Alexandria database"}, "ground_state": {"method": "r²SCAN", "program": "dft", "energy_above_hull_meV_per_atom": 7, "magnetic_order": "none"}, "notes_on_the_results": {"notes": ["The free electrons' plasma energy is 8.39 eV (8.5 across c and 8.2 along c). With the transitions between bands, the lowest plasmon lies at 13.05 eV, where the mean ε₁ rises through zero and ε₂, with the free electrons' part, is 1.5.", "Up to 8 eV, the mean ε₂ of the transitions between bands has a local peak of 11 at 2.9 eV. It is already over 1 at 0.3 eV, the lowest energy that is looked at, so no onset is given. A clear window, in which it stays under 1 just above the plasmon, is looked for only where the plasmon lies under 5 eV.", "Between 0.5 and 5 eV, a small sphere of it in water absorbs with its most prominent peak at 2.25 eV, where its cross-section for each volume is 49 μm² per μm³ and ε is −4.5 + 4.5i for the polarisation that absorbs most. By 5 eV that cross-section has risen further, to 76. The sphere's plasmon needs ε₁ near −3.5 and a small ε₂."]}, "run_times": {"this_property": ["r²SCAN single point with independent-particle optics (12 atoms, 392 k-points, 145 bands, k·p interpolation between the k-points): 1.7 min on 4 vCPUs (AMD EPYC)."]}}